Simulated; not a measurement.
{"formula": "Ag2InAlO4", "space_group": "P-3m1", "property": "point defect", "of": {"defect": "Al vacancy"}, "method": {"name": "r²SCAN supercell at one k-point, searched from several starting structures in PBEsol, corrected for its size, and set against HSE06's band edges", "program": "VASP 6.6.1, with our DFT code for the band edges and the permittivity, and pydefect 0.10.1 for the correction", "known_error": "This sort of defect wasn't checked systematically, but donors' levels deeper than 0.1 eV were 0.4 eV from measured ones on average, and anion vacancies' 0.6 eV, and localised holes were up to 0.8 eV too deep; formation energies were 0.5 eV off for Schottky and Frenkel pairs, nearly all in halides, and a like calculation of neutral oxygen vacancies was 0.8 eV off."}, "notes": ["Charges from +1 to −3 were calculated, in a supercell of 96 atoms whose images lie 10.6 Å apart. There, at one mean-value k-point, away from Γ, VASP relaxed 29 defect structures with PBEsol, and then, with r²SCAN, the best at each charge that the defect held. A relaxation stops, often at its first step in the second functional, once it is predicted to gain under 4 meV more in the first or 8 meV in the second, and that gain is counted. One that runs out of steps may have up to 50 meV left. The size correction (after Kumagai and Oba) uses a static permittivity of 7.8 to 10.8 by axis.", "At a charge of −1 or above, the vacancy's holes can bond the anions around it in many ways. So further starting structures brought those anions together, or moved one towards the empty site. The most promising new structures, if any, were also relaxed in r²SCAN, and count where it finds them clearly lower. A still lower one isn't ruled out.", "The remaining notes are on the crystal's structure and ground state.", "r²SCAN puts Cu's and Ag's filled d levels too high, so such a compound's gap is typically 0.8 to 1.5 eV too narrow, and can close."], "caution": "Some of these results are doubtful; see the notes after them.", "structure": {"cell": {"a": 3.071, "c": 12.557}, "sites": [["Ag", "2d", "1/3", "2/3", 0.2604], ["In", "1a", 0, 0, 0], ["Al", "1b", 0, 0, 0.5], ["O", "2d", "1/3", "2/3", 0.094], ["O", "2d", "1/3", "2/3", 0.4279]], "relaxed_in": "r²SCAN", "starting_structure": "a calculated one from the Open Quantum Materials Database"}, "values": {"host_band_gap_eV": 2.04, "stable_charges": [1, -1, -2, -3], "further_charges_may_be_stable": true, "transition_levels": [{"charges": "+1/-1", "above_valence_band_eV": 0.4, "below_conduction_band_eV": 1.64}, {"charges": "-1/-2", "above_valence_band_eV": null, "below_conduction_band_eV": null}, {"charges": "-2/-3", "above_valence_band_eV": 1.4, "below_conduction_band_eV": 0.65, "kind": "hole localised at the defect"}], "formation_energy_with_fermi_level_at_valence_band_top_eV": {"+1": 4.48, "-1": 5.29, "-2": 5.71, "-3": 7.11}, "formation_energy_with_fermi_level_in_mid_gap_eV": 3.66, "growth_for_these_energies": {"chemical_potentials_from_elements_at_0_K_eV": {"Al": -7.35}, "in_equilibrium_with": ["the phases into which the crystal would decompose, in its place", "elemental Ag", "solid AgAlO₂ from the Materials Project", "solid AgInO₂ from the Materials Project", "solid In₂O₃ from the Materials Project"]}, "unpaired_electrons": {"+1": 0, "-1": 0, "-2": 1, "-3": 0}, "capture_of_a_carrier": {"charge_before": -2, "captures": "electron", "zero_phonon_line_eV": 0.65, "relaxation_energy_eV": 0.43, "mean_phonon_energy_meV": 60, "huang_rhys_factor": 7.2, "classical_barrier_to_nonradiative_capture_eV": 0.03, "emission_peak_if_radiative_eV": null, "emission_width_at_300_K_eV": null}}, "ground_state": {"method": "r²SCAN", "program": "our DFT code", "energy_above_hull_meV_per_atom": 96, "magnetic_order": "none"}, "notes_on_the_results": {"notes": ["Aligned by the mean electrostatic potential, HSE06's valence-band top lies 0.69 eV below r²SCAN's, and its conduction-band bottom 0.20 eV above r²SCAN's, whose gap is 1.15 eV with the supercell's settings. Unless it is said below, a deep level stays put while those edges move, so its depth changes by that edge's shift.", "The level (+1/−1) is where those two charges cross, but the charge 0 may be stable between them, since its hole might trap itself in so polar a crystal, and no distortion that would trap it was calculated. The charge of +1 may not be stable at all, since the state at a charge of 0 may lie lower. The level (−1/−2) isn't settled, since if the localised hole comes out too deep, it comes out too near the valence band. The crossing (−1/−3) doesn't depend on that, and lies 0.91 eV above the valence-band top. At the level (−2/−3) the hole is localised on a single O (one with 1 Ag and 2 Al neighbours). Its energy is taken from the orbital that it empties, in the distorted cell with that orbital filled, since r²SCAN would spread it out, and moves with the valence-band top from r²SCAN to HSE06.", "At a charge of −3, its 6 nearest O (at first 1.99 Å away) move about 0.35 Å outwards. At a charge of −1, its 6 nearest O (at first 1.99 Å away) move by up to 0.6 Å outwards and 0.1 Å inwards, and two O have formed a bond of 1.54 Å. At a charge of +1, one O atom nearby moves 2.1 Å, into the empty site, and then has 2 O at 1.47 Å. At a charge of −2 the defect has the localised hole. 56% of its orbital is on one O, with 9% on one Ag and 9% on another O nearby. The first O's 2 bonds to Al, of 1.87 Å, lengthen by 0.08 Å, and its bond to Ag, of 2.03 Å, lengthens by 0.03 Å.", "By these energies the crystal can't form from O₂ at 1000 K and 1 bar (−1.10 eV for O), so, of the growths that its competing phases allow, the one that needs the least of that gas is taken, whether or not it is the best. These energies put the crystal 96 meV per atom above its competing phases of other formulas, so it is taken as level with them, which narrows the chemical potentials' range or fixes them.", "At a charge of −2 the defect can capture an electron from the conduction-band bottom, which frees 0.65 eV. The atoms then move, by 1.3 amu^½ Å in mass-weighted distance, and give 0.43 eV to phonons, so the emission peaks at 0.22 eV. Of that relaxation, 0.18 eV is the correction for the cell's size, mostly for the ions' polarisation beyond it. The motion and its forces are only those within the cell. By the forces that set off that motion, the phonons' mean energy is 60 meV, and so the Huang–Rhys factor is 7.2. That makes the band 0.37 eV wide at half its height in the cold, and 0.41 eV at 300 K. The two states' parabolas cross 0.03 eV up, which is the classical barrier to capture without light. Any error in HSE06's gap passes into these energies. Stiff modes rule the phonons' mean energy, so the Huang–Rhys factor is a lower bound. By these energies so much of what the capture frees goes to phonons that it would hardly give light, so its peak and width are only for information. In our tests in GaN, this method's emission peaks were 0.15 to 0.9 eV too low.", "These further numbers aren't settled. A state at a charge of 0 isn't counted, since this method can't put a further, loosely held hole on the same footing as the trapped first one. If it is counted, then by r²SCAN's own states, at +1, 0, −1, −2 and −3, without the trapped one, the metastable (0/−1) lies 0.09 eV above the valence-band top. A carrier in a wide orbital is counted from its band edge there, and moves with it from r²SCAN to HSE06. The energy of so spread a hole depends on the cell. At its one k-point, the perfect crystal's highest filled level lies 0.01 eV below the valence-band top.", "With the Fermi level at the valence-band top, In on Al's site and a distant vacancy of In together cost 0.9 eV less, so there this vacancy may turn into such a pair.", "These numbers aren't settled, and are only for information. Counted from the valence-band top, the runs put the level (−1/−2) at 0.42 eV.", "No growth is in equilibrium with so unstable a crystal. Its own atoms' chemical potentials are on average 0.10 eV higher than those that are used, and one element's may be many times that, which would shift the formation energies, but not the levels.", "The size correction reaches 2.2 eV, so the energy at a charge of −3 is less sure. The level (+1/−1) lies inside r²SCAN's own valence band, and would leave the gap if it moved with that edge to HSE06's. Only the nearest neighbours are listed, so longer bonds may be left out."]}, "run_times": {"this_property": ["Our DFT code, r²SCAN single point (8 atoms, 144 k-points): 8 s on 4 vCPUs (Intel Xeon).", "Our DFT code, HSE06 single point with band energies (8 atoms, 225 k-points, bands at 2 k-points): 27 s on 16 vCPUs (AMD EPYC).", "Our DFT code, r²SCAN single point with band energies (8 atoms, 225 k-points, bands at 4 k-points): 9 s on 4 vCPUs (Intel Xeon).", "Our DFT code, r²SCAN DFPT Γ-point phonons, permittivity and Born charges with their ground state (8 atoms, 225 k-points, further k-points of its own for the field's response): 31 s on 16 vCPUs (AMD EPYC).", "pydefect, finite-size charge corrections, 35 runs: 1 to 4 s each on 4 vCPUs, summing to 77 s.", "Its runs, timed or not, include those on the perfect crystal, and any on an element, but not those behind its hull of competing phases."]}}